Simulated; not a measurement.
{"formula": "K2CeI6", "space_group": "R-3", "property": "one free layer's structure and bands, and the energy to peel it off the crystal", "method": {"name": "r²SCAN+rVV10, with HSE06 for the gap that is marked so", "program": "dft", "known_error": "In our tests its exfoliation energies lay within the wide scatter of measurements for three crystals and 35% under the one measurement for a fourth, the gaps of 11 monolayers were on average a fifth narrower than tunnelling spectra give on a substrate (which itself narrows them), and the ionisation energies of three dichalcogenides were within 0.15 eV of the usual values on a substrate, so that with the narrow gaps their affinities came out 0.4 to 0.6 eV too large, while wide-gap BN's ionisation energy was 1.5 eV too small. Those tests were all without HSE06."}, "notes": ["The layer's other figures leave out spin–orbit coupling.", "The shortest contact between the crystal's layers is I–I.", "The layer was relaxed with about 14 Å of vacuum between its images, keeping its symmetry, and wasn't tested for distortions or unstable vibrations. Its cell is converged to about 0.3% by its stress, with any steps made between relaxations in fixed cells.", "The space group and the ground state are the bulk crystal's, as are the sizes of the errors in the later notes, though their warnings about the method hold for the layer too.", "The remaining notes are on the crystal's structure and ground state.", "r²SCAN leaves the 4f electron of trivalent Ce at the Fermi level, which can make an insulator a metal. A partly filled 4f shell has several states in r²SCAN, and a calculation can end in one that is up to 0.1 eV per atom above the lowest.", "The gap of a halide in r²SCAN+rVV10 is typically 25 to 35% too narrow, by our tests.", "With spin–orbit coupling a gap in r²SCAN+rVV10 is usually too narrow, so it needn't be nearer the real one than the gap without."], "caution": "Some of these results are doubtful; see the notes after them.", "structure": {"free_layer": {"layer_group_in_its_standard_setting": "p-3", "cell": {"a": 8.251, "b": 8.251, "gamma": 120.0}, "columns": ["element", "x", "y", "height_Å"], "atoms": [["K", 0.3333, 0.6667, -0.748], ["K", 0.6667, 0.3333, 0.748], ["Ce", 0.0, 0.0, 0.0], ["I", 0.3287, 0.257, -1.752], ["I", 0.743, 0.0717, -1.752], ["I", 0.9283, 0.6713, -1.752], ["I", 0.0717, 0.3287, 1.752], ["I", 0.257, 0.9283, 1.752], ["I", 0.6713, 0.743, 1.752]], "relaxed_in": "r²SCAN+rVV10"}, "bulk_crystal": {"cell": {"a": 8.306, "c": 19.791}, "sites": [["K", "6c", 0, 0, 0.2847], ["Ce", "3a", 0, 0, 0], ["I", "18f", 0.0768, 0.3305, 0.0865]], "relaxed_in": "r²SCAN+rVV10", "starting_structure": "a calculated one, made by putting other elements into a structure from the Materials Project or the Crystallography Open Database and relaxing it with the learned potential PET-OMat"}}, "values": {"exfoliation_energy_meV_per_Å2": 10.7, "exfoliation_energy_meV_per_atom": 71, "layer_band_gap_eV": 1.15, "layer_gap_is_direct": null, "layer_least_direct_gap_eV": 1.15, "layer_least_direct_gap_at": "M", "layer_band_gap_hse06_eV": 2.11, "layer_band_gap_with_spin_orbit_eV": 1.05, "layer_ionisation_energy_eV": 6.83, "layer_electron_affinity_eV": 5.67, "layer_magnetic_order": "none", "layer_thickness_between_outermost_nuclei_Å": 3.5, "layer_strain_when_freed_percent": -0.7, "layer_spacing_in_the_crystal_Å": 6.6, "shortest_contact_between_layers_Å": 4.06}, "ground_state": {"method": "r²SCAN+rVV10", "program": "dft", "energy_above_hull_meV_per_atom": 44, "magnetic_order": "none"}, "notes_on_the_results": {"notes": ["The layer's gap comes out indirect, with its valence top at M and its conduction bottom at Γ, but by under 0.1 eV, too little for the method to settle.", "In HSE06, by the DFT code, at the same positions and without spin–orbit coupling, the layer's gap is 2.11 eV, direct or nearly so. The crystal's gap in HSE06 is 1.96 eV.", "In the DFT code's r²SCAN+rVV10, the layer's gap is 1.05 eV with spin–orbit coupling and 1.15 eV without.", "The remaining notes are on the crystal's structure and ground state.", "The crystal's relaxation moved far from the starting structure.", "Another structure of this formula, one from Alexandria in space group P2_1/c, lies 23 meV per atom below the crystal.", "Its Ce comes out tetravalent, with no moment, which is doubtful in a compound without N, O, F or Cl: in our tests Ce was trivalent in all 30 such compounds that had a gap and a measured structure, though most of their formulas ask for that. So the real crystal, if it exists, may have moments on Ce, and then a narrower gap or none, whatever the method's usual error."]}, "run_times": {"this_property": ["r²SCAN+rVV10 single point, 11 runs (9 atoms): from 10 s (9 k-points, cell with vacuum) to 35 s (45 k-points) on 4 vCPUs, summing to 4.1 min.", "r²SCAN+rVV10 relaxation in a fixed cell, 3 runs (9 atoms, 9 k-points, cell with vacuum): from 19 s (5 steps) to 41 s (4 steps) on 4 vCPUs, summing to 79 s.", "r²SCAN+rVV10 single point with band energies, 4 runs (9 atoms, 9 k-points, cell with vacuum): from 15 s to 27 s (both of those: bands at 42 k-points) on 16 vCPUs, summing to 76 s.", "HSE06 single point with band energies (9 atoms, 12 k-points, bands at 2 k-points, cell with vacuum): 2.0 min on 32 vCPUs (AMD EPYC).", "HSE06 single point (9 atoms, 50 k-points): 95 s on 16 vCPUs (AMD EPYC).", "r²SCAN+rVV10+SOC single point with band energies, 2 runs (9 atoms, 9 k-points, cell with vacuum): 12 s (bands at 9 k-points) and 19 s (with a search for the band edges over many further k-points) on 16 vCPUs (AMD EPYC).", "Together these used 2.3 vCPU-hours."]}}